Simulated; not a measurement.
{"step": "CH3NC(CH3)NCH* → CH3NC(CH3)NC* + H*", "face": "Cu(111)", "about": "Part of a network of reactions for the thermal atomic layer deposition of Cu on itself. The slab was cut from the crystal at rev-vdW-DF2's lattice (a = 3.608 Å), and is 6.2 Å thick, with its lowest 50% of atoms held. In rev-vdW-DF2's tests of this slab with Cl, CO and an adatom, a finer k-mesh than the energies' moved an energy of adsorption by up to 0.02 eV (1.4%), a wider cell (where the site was the same) by 0.03 eV (2.2%), and more held layers by 0.04 eV (3.0%), where the percentages are of those energies' mean size.", "method": "Plane-wave PAW DFT in our DFT code. rev-vdW-DF2 made the structures and vibrations, from starts that learned potentials proposed, and r²SCAN+rVV10, optB88-vdW and RPBE are single points on those structures. optB88-vdW is close kin to rev-vdW-DF2, so their agreement shows little, and RPBE has no dispersion, so it binds large fragments too weakly. A star marks what is adsorbed. Each fragment is alone in its cell on a clean face, where a film that grows is crowded and rough. Energies are electronic, with no zero-point energy unless they say so. The slab is Cu64, with its lowest 32 atoms held, in a cell of 0.90 nm² by 25 Å, with a dipole correction. Its k-mesh is 2×2 shifted for structures and 4×4 shifted for energies, which are extrapolated from a Gaussian smearing of 0.2 eV. Each energy had a search for lower electronic states. rev-vdW-DF2's also tested for a magnet, and the other methods have spin only where it found one. Wavenumbers are with the slab held still, so by the reduced mass the stretch of a bond to one of its atoms is too low, by up to about half where that atom is much the lighter. Reactants and products are each at their lowest found, and apart, from runs that aren't among those timed here. Atoms count as bonded within 1.22 times the sum of their covalent radii plus 0.1 Å, and hollows of different stacking aren't told apart.", "search": "The learned potential PET-MAD began 18 scans and 40 guesses with the bonds half made, and refined the lowest, which it also tried at 24 other places. Another learned potential climbed from 32 copies of the lowest tops. DFT tried 4 of the lowest paths, and a lower one may exist. Moves between sites and conformers are taken to be faster than the step. One calculator jumped between all these structures, which is the likely cause of any warning on its trajectory's energy.", "known_errors": ["Against 15 barriers of small molecules on Ru, Rh, Ir and NiAl, derived from measurements (three are those of functionals that match molecular beams, one of them RPBE), the mean absolute error was 0.41 eV (46% of the mean size) in rev-vdW-DF2, 0.50 (55%) in r²SCAN+rVV10, 0.35 (39%) in optB88-vdW and 0.16 (18%) in RPBE. On average rev-vdW-DF2 put the 7 from the gas 0.56 eV (77%) too low, the 5 splittings on the surface 0.29 eV (31%) too low and the 3 recombinations 0.28 eV (22%) too high. In rev-vdW-DF2, 29 differences between them of over 0.2 eV (0.87 on average) were 58% off, and 86% had the right sign. So rev-vdW-DF2 missed our pass mark (0.2 eV and 25%, with differences under 50% off and 85% right in sign). RPBE met it. Trends between faces are barely tested. No measured case had a halogen, a precursor or a large ligand, or was on Mo or a silicide.", "A random 162 steps were searched again on PET-MAD alone, about three times as hard and from another seed. In rev-vdW-DF2 its top was over 0.1 eV lower (about 14% of a typical barrier) in 24, and that much higher in 11. Only 10 of the lower ones were converged saddles that lead to the products, and those were at most 0.5 eV lower.", "As a test of the program alone, VASP made r²SCAN+rVV10 single points on the same structures for 1099 steps of smaller fragments without spin. Its barriers differed from our DFT code's by a mean 0.004 eV (0.6% of their mean size), and by at most 0.03."], "outcome": "The top is a saddle that was converged on DFT's forces, with a negative curvature along its mode. DFT relaxations from its two sides gave the structures before and after it. Those could stop at 0.05 eV/Å, so either may be a shelf and no true minimum.", "top_above_the_reactants_eV": {"rev-vdW-DF2": 0.95, "r²SCAN+rVV10": 1.0, "optB88-vdW": 0.99, "RPBE": 0.8, "range": "0.20 eV, 21% of their mean size (0.05 eV without RPBE)"}, "reaction_energy_eV": {"rev-vdW-DF2": 0.13, "r²SCAN+rVV10": 0.12, "optB88-vdW": 0.15, "RPBE": -0.05, "range": "0.20 eV, 178% of their mean size (0.03 eV without RPBE)", "signs": "differ, but only by RPBE's"}, "rates": {"about": "By transition-state theory, at kT/h over the highest in free energy of the top and the two sides, with no tunnelling, diffusion or count of equivalent paths. Where two fragments meet, a constant is per site, and is to be multiplied by both coverages. The adsorbate's atoms vibrate harmonically on a rigid slab, with imaginary modes and those under 50 cm⁻¹ raised to that, which understates the entropy of what is loosely bound.", "°C": [200, 300, 400], "forward": {"rev-vdW-DF2_zero_point_change_to_the_top_eV": -0.18, "rev-vdW-DF2_prefactor_over_the_top_at_300_°C_per_s": "1.6e+13", "log10_rate_constant_per_s": {"rev-vdW-DF2": [5.0, 6.5, 7.6], "r²SCAN+rVV10": [4.4, 6.0, 7.2], "optB88-vdW": [4.5, 6.1, 7.3], "RPBE": [6.5, 7.8, 8.7], "range": [2.1, 1.8, 1.5], "range_without_RPBE": [0.6, 0.5, 0.4]}}, "backward": {"rev-vdW-DF2_zero_point_change_to_the_top_eV": -0.06, "rev-vdW-DF2_prefactor_over_the_top_at_300_°C_per_s": "2.5e+13", "log10_rate_constant_per_s": {"rev-vdW-DF2": [5.2, 6.7, 7.7], "r²SCAN+rVV10": [4.6, 6.2, 7.3], "optB88-vdW": [5.0, 6.5, 7.6], "RPBE": [4.9, 6.4, 7.5], "range": [0.6, 0.5, 0.4], "range_without_RPBE": [0.6, 0.5, 0.4]}}}, "in_rev-vdW-DF2": {"apart": {"CH3NC(CH3)NCH*": "C to 2 Cu; N to 2 Cu; N to 1 Cu", "CH3NC(CH3)NC*": "C to 3 Cu; N to 1 Cu", "H*": "H to 3 Cu"}, "along_the_path": {"before": {"eV_against_the_top_on_the_structures_mesh": -0.47, "parting_C1–H2_Å": 1.13, "bonded": "C to 2 Cu; N to 1 Cu"}, "top": {"eV_against_the_top_on_the_structures_mesh": 0.0, "parting_C1–H2_Å": 1.57, "bonded": "C to 3 Cu; H to 1 Cu; N to 1 Cu"}, "after": {"eV_against_the_top_on_the_structures_mesh": -0.75, "parting_C1–H2_Å": 2.9, "bonded": "C to 3 Cu; H to 3 Cu; N to 1 Cu"}}, "at_the_top": {"bonds_to_the_slab_Å": {"C1–Cu(s)": [1.98, 2.03, 2.06], "H2–Cu(s)": [1.65], "N9–Cu(s)": [2.04]}, "own_bonds_Å": {"C1–N3": 1.27, "N3–C4": 1.37, "C4–C5": 1.51, "C4–N9": 1.31, "N9–C10": 1.46}, "bader_charge_e": -0.6, "bader_charges_e": {"C1": 0.29, "N3": -1.22, "C4": 1.05, "C5": 0.03, "N9": -1.1, "C10": 0.32}, "work_function_eV": {"clean": 5.02, "with_it": 3.96}, "d_band_centre_of_the_bonded_atoms_when_clean_eV": -2.44, "largest_move_of_a_slab_atom_Å": 0.27, "wavenumbers_cm-1": "893i 18 48 88 92 152 171 189 249 266 294 311 371 464 535 546 592 792 960 1009 1063 1072 1110 1252 1348 1365 1371 1415 1416 1439 1446 1474 1525 2897 2945 2951 3007 3022 3065", "structure_Å": "C1 0.00 0.00 1.34; H2 0.45 1.49 1.19; N3 -0.37 -0.13 2.56; C4 -1.34 -0.95 3.06; C5 -1.26 -1.13 4.56; H6 -0.37 -0.62 4.93; H7 -1.19 -2.20 4.82; H8 -2.14 -0.72 5.06; N9 -2.26 -1.49 2.30; C10 -3.33 -2.26 2.93; H11 -3.23 -2.36 4.02; H12 -4.31 -1.79 2.71; H13 -3.37 -3.27 2.49; Cu(s) 1.47 0.76 0.12; Cu(s) 0.18 -1.44 -0.01; Cu(s) -1.23 0.83 -0.05; Cu(s) -2.39 -1.44 0.27"}}, "run_times": ["a search for a fragment's poses with the learned potential PET-MAD (77 atoms): 1,170 s on 16 vCPUs (Intel Xeon).", "a search for a step's saddles with the learned potential PET-MAD (77 atoms): 1,710 s on 16 vCPUs (Intel Xeon).", "rev-vdW-DF2 search for a saddle and its ends in our DFT code, with the learned potential PET-MAD choosing the steps, 2 runs (77 atoms): 395 to 895 s each on 16 vCPUs (AMD EPYC).", "rev-vdW-DF2 relaxation of a slab in our DFT code (64 atoms): 33 s on 16 vCPUs (AMD EPYC).", "rev-vdW-DF2 single point on a slab in our DFT code, with a search for lower electronic states, 3 runs (64 to 77 atoms): 22 to 577 s each on 16 vCPUs (AMD EPYC, Intel Xeon).", "r²SCAN+rVV10 single point on a slab in our DFT code, with a search for lower electronic states, 2 runs (64 to 77 atoms): 210 to 225 s each on 16 vCPUs (AMD EPYC).", "optB88-vdW single point on a slab in our DFT code, with a search for lower electronic states, 2 runs (64 to 77 atoms): 73 to 171 s each on 16 vCPUs (Intel Xeon).", "RPBE single point on a slab in our DFT code, with a search for lower electronic states, 2 runs (64 to 77 atoms): 50 to 124 s each on 16 vCPUs (AMD EPYC, Intel Xeon).", "searches for saddles and their ends with a learned potential, and not DFT (77 atoms): 15 s on one shared H100.", "rev-vdW-DF2 force constants of an adsorbate by finite differences in our DFT code, 3 runs (77 atoms): 479 to 1,276 s each on 16 vCPUs (AMD EPYC, Intel Xeon)."]}